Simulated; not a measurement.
{"formula": "Sr3Ni4Sn4", "space_group": "I-43m", "property": "magnetic ground state among collinear orders", "method": {"name": "r²SCAN", "program": "dft", "known_error": "On metals of V to Ni other than oxides and halides in our tests, it told rightly whether a magnet has a net moment or is an antiferromagnet in 82 of 96, made strong magnets' net moments 14% too large on average, and gave moments to 13 of 22 that have no magnetic order. Its competing phases and elements may have used any of our builds. Put on one zero, their energies agreed within 0.13 meV per atom in nine of ten, but about one magnetic run in fifty ended in another state."}, "notes": ["The moments are spins alone, and a site's is that within a sphere whose radius is about 0.4 of its atom's shortest bond.", "The values with spin–orbit coupling rest on a further run, with no atom moved and the spins started along c. All the others leave it out.", "The polarisation is averaged over about 0.1 eV.", "Moments that are too large can reverse the polarisation's sign, as they do in iron.", "In our tests r²SCAN made most magnetic metals' net moments too large, a few by over half. A weak moment can be several times too large, and even a large one may not be real."], "caution": "Some of these results are doubtful; see the notes after them.", "values": {"magnetic_order": "ferromagnetic", "kind_of_order_is_decided_in_this_method": true, "net_moment_μB_per_formula_unit": 1.98, "magnetisation_T": 0.094, "site_moments_μB": {"Sr": 0.03, "Ni": 0.41}, "spin_polarisation_at_fermi_level_percent": 82, "with_spin_orbit": {"sizes_of_spin_moments_μB": {"Ni": 0.41}, "net_spin_moment_μB_per_formula_unit": 1.98}, "without_it_on_the_same_k_points": {"sizes_of_spin_moments_μB": {"Ni": 0.41}, "net_spin_moment_μB_per_formula_unit": 2.0}, "list_of_orders": [{"order": "parallel spins", "energy_meV_per_magnetic_atom": 0}, {"order": "spins opposed in half of the Ni–Ni pairs at 4.93 Å", "energy_meV_per_magnetic_atom": 16.9}, {"order": "spins opposed in all of the Ni–Ni pairs at 4.93 Å (0.3 μB on Ni)", "energy_meV_per_magnetic_atom": 23}, {"order": "no moments", "energy_meV_per_magnetic_atom": 29}]}, "structure": {"cell": {"a": 7.899}, "sites": [["Sr", "6b", 0, 0.5, 0.5], ["Ni", "8c", 0.1182, 0.1182, 0.1182], ["Sn", "8c", 0.3039, 0.3039, 0.3039]], "relaxed_in": "r²SCAN", "starting_structure": "a calculated one from the Alexandria database"}, "ground_state": {"method": "r²SCAN", "program": "dft", "energy_above_hull_meV_per_atom": 50}, "notes_on_the_results": {"notes": ["By their coarse meshes of k-points, the list's energies can be several meV off.", "This is the lowest state found from seven collinear starts. The list's distances and energies, per Ni, are from rougher runs with fewer k-points, on the structure relaxed from parallel spins. With the full k-points, and relaxed only where that promised a gain, the best other state lies 17.0 meV per Ni higher.", "The minority spin has a gap of 0.18 eV, with the Fermi level within 0.05 eV of its upper edge."]}}